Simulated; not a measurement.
{"formula": "Sc39N34", "space_group": "P-3m1", "property": "Bader charges", "method": {"name": "r²SCAN, with Bader's analysis of the density", "program": "our DFT code", "known_error": "In our tests on over 100 crystals, our DFT code's and VASP's mean charges of an element differed by 0.01 e in the median, and by about 0.3 e at most, in perchlorates, where our DFT code's match a calculation with all the electrons."}, "notes": ["Sites are numbered by element in the order of the structure's list, and are given only where an element's atoms differ by 0.05 e or more.", "A Bader charge is not an oxidation state: in a salt it's usually smaller, and in an alloy it also counts how the atoms share the space.", "Our own script averages the atoms' charges, and gives any maximum of the density on a bond between two like atoms of a non-metal or metalloid to those atoms.", "Electrons between the atoms, as in an electride, count as an atom's unless the density has a maximum there."], "structure": {"cell": {"a": 3.19, "c": 101.97}, "sites": [["Sc", "1a", 0, 0, 0], ["Sc", "2c", 0, 0, 0.0763], ["Sc", "2c", 0, 0, 0.1526], ["Sc", "2c", 0, 0, 0.2288], ["Sc", "2c", 0, 0, 0.3049], ["Sc", "2c", 0, 0, 0.3842], ["Sc", "2c", 0, 0, 0.4618], ["Sc", "2d", "1/3", "2/3", 0.0254], ["Sc", "2d", "1/3", "2/3", 0.1017], ["Sc", "2d", "1/3", "2/3", 0.178], ["Sc", "2d", "1/3", "2/3", 0.2542], ["Sc", "2d", "1/3", "2/3", 0.33], ["Sc", "2d", "1/3", "2/3", 0.4086], ["Sc", "2d", "1/3", "2/3", 0.4858], ["Sc", "2d", "1/3", "2/3", 0.5669], ["Sc", "2d", "1/3", "2/3", 0.6449], ["Sc", "2d", "1/3", "2/3", 0.7204], ["Sc", "2d", "1/3", "2/3", 0.7966], ["Sc", "2d", "1/3", "2/3", 0.8729], ["Sc", "2d", "1/3", "2/3", 0.9491], ["N", "2c", 0, 0, 0.0382], ["N", "2c", 0, 0, 0.1145], ["N", "2c", 0, 0, 0.1908], ["N", "2c", 0, 0, 0.2672], ["N", "2c", 0, 0, 0.3442], ["N", "2c", 0, 0, 0.4218], ["N", "2d", "1/3", "2/3", 0.0636], ["N", "2d", "1/3", "2/3", 0.1399], ["N", "2d", "1/3", "2/3", 0.2163], ["N", "2d", "1/3", "2/3", 0.2927], ["N", "2d", "1/3", "2/3", 0.5262], ["N", "2d", "1/3", "2/3", 0.6046], ["N", "2d", "1/3", "2/3", 0.6817], ["N", "2d", "1/3", "2/3", 0.7583], ["N", "2d", "1/3", "2/3", 0.8346], ["N", "2d", "1/3", "2/3", 0.911], ["N", "2d", "1/3", "2/3", 0.9873]], "relaxed_in": "r²SCAN", "starting_structure": "a calculated one from the Materials Project"}, "values": {"mean_charges_e": {"Sc": 1.75, "N": -1.91}, "charges_of_unlike_sites_e": {"Sc1": 1.88, "Sc2": 1.88, "Sc3": 1.88, "Sc4": 1.88, "Sc5": 1.86, "Sc6": 1.46, "Sc7": 1.39, "Sc8": 1.88, "Sc9": 1.88, "Sc10": 1.88, "Sc11": 1.88, "Sc12": 1.83, "Sc13": 1.76, "Sc14": 1.38, "Sc15": 1.44, "Sc16": 1.46, "Sc17": 1.87, "Sc18": 1.88, "Sc19": 1.88, "Sc20": 1.88, "N1": -1.88, "N2": -1.88, "N3": -1.88, "N4": -1.89, "N5": -1.94, "N6": -1.98, "N7": -1.88, "N8": -1.88, "N9": -1.88, "N10": -1.89, "N11": -2.07, "N12": -1.99, "N13": -1.9, "N14": -1.89, "N15": -1.88, "N16": -1.88, "N17": -1.88}, "mean_basin_volumes_Å3": {"Sc": 9.8, "N": 14.3}, "electrons_outside_the_atoms_per_formula_unit": 3.41}, "ground_state": {"method": "r²SCAN", "program": "our DFT code", "energy_above_hull_meV_per_atom": 17, "magnetic_order": "none"}, "notes_on_the_results": {"notes": ["The density has maxima away from the nuclei, whose 3.41 electrons per formula unit belong to no atom.", "The basins leave out 4% of the cell, where the density is under 0.001 electrons per bohr³ or belongs to no atom."]}, "run_times": {"this_property": ["Our DFT code, r²SCAN single point with Bader charges (73 atoms, 256 k-points): 3.0 min on 16 vCPUs (Intel Xeon)."]}}